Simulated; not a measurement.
{"material": "amorphous Si₈₄Ba₁₆ oxide", "family": "silicate glasses and oxynitrides", "design": {"base": "Si", "second": "Ba", "second_percent": 16, "third": null, "third_percent": 0, "fourth": null, "fourth_percent": 0, "nitrogen": 0}, "nominal_atomic_percent": {"Ba": 5.63, "O": 64.79, "Si": 29.58}, "method": "One cell of this glass, which learned potentials quenched from the melt and DFT then relaxed. One cell's values scatter about the glass's. Springs kept the hot anions from pairing. So fast a quench leaves more disorder than a real glass has, and the composition may really crystallise or unmix. VASP then calculated the cells in r²SCAN+rVV10 at one k-point, without spin. A cell counts as relaxed if no force is over 0.15 eV/Å. A learned potential proposes how the ions follow a strain or a field, and directions in which it slides are pinned. That can leave one cell's modulus a fifth too high. The moduli are Voigt's averages, an upper bound. Neighbours are counted within 1.32 times the cation's usual distance to its three nearest anions, and their means are over the cations. The mean bond length averages each kind of bond's median. The formation energy is from the elements' crystals and molecules, whose runs had their own cutoff and k-meshes, with no correction. The electrons' responses are plain r²SCAN's. The spectrum is of independent electrons on a finer mesh, with the empty bands raised by HSE06's shift. Tauc's line is fitted where α is 30,000 to 200,000 per cm, and no gap is given where it ends well below the cells' lowest transitions. The index is at 633 nm, from ε∞ in a finite field, with that spectrum's dispersion.", "check_against_measurements": {"summary": "Against measurements on dense films and bulk glasses of oxides and oxynitrides, this method's mean error, and its root-mean-square error in a change, were: density 1% low and 5% (45 cases); Young's modulus 18% low and 21% (29 cases); index 1% high and 3% (34 cases); dielectric constant κ 3% low and 37% (76 cases); Tauc gap 13% low and 23% (31 cases, and 1 with no value). Over amorphous materials of all sorts, they were 1% high and 2% for 50 bond lengths, and 1% high and 13% for 53 coordination numbers. No formation energy or thermal conductivity was compared.", "properties": {"density": {"bar": "met", "least_change_taken_as_resolved": "12%"}, "Young's modulus": {"bar": "missed, with an error in a change of 21% (23% among films), against a bar of 11% and 64% for predicting no change", "least_change_taken_as_resolved": "26%"}, "refractive index": {"bar": "missed, with an error in a change of 4.1% among films, against a bar of 3.5% and 19% for predicting no change", "least_change_taken_as_resolved": "7%"}, "dielectric constant κ": {"bar": "missed, with an error in a change of 37% (45% among films), against a bar of 15% and 90% for predicting no change", "least_change_taken_as_resolved": "57%"}, "Tauc gap": {"bar": "missed, with an error in a change of 23%, against a bar of 9% and 39% for predicting no change", "least_change_taken_as_resolved": "26%"}, "mean bond length": {"bar": "missed, with an error in a change of 2.7% among films, against a bar of 2% and 22% for predicting no change", "least_change_taken_as_resolved": "4%"}, "mean coordination number": {"bar": "missed, with an error in a change of 13% (15% among films), against a bar of 10% and 69% for predicting no change", "least_change_taken_as_resolved": "17%"}}}, "atoms_in_the_cell": {"Ba": 6, "O": 66, "Si": 30}, "density_g_per_cm3": 2.87, "youngs_modulus_gpa": 60.702, "mean_coordination": 4.472, "mean_bond_length_angstrom": 1.929, "formation_energy_ev_per_atom": -3.045, "static_dielectric_constant": 5.225, "refractive_index": 1.533, "tauc_gap_ev": 6.342, "bulk_modulus_gpa": 38.191, "shear_modulus_gpa": 24.574, "electronic_dielectric_constant": 2.318, "hse06_gap_between_levels_at_gamma_ev": 5.478, "failures": [], "structure_from_the_learned_potential": {"cubic_cell_side_angstrom": 11.659, "positions_angstrom": {"Ba": [[6.097, 10.743, 11.366], [5.336, 2.259, 8.265], [1.917, 6.79, 1.563], [4.596, 4.954, 11.451], [0.252, 7.565, 5.092], [3.367, 7.626, 8.724]], "O": [[10.148, 1.22, 6.283], [0.366, 4.637, 6.233], [6.67, 9.1, 7.131], [3.729, 2.204, 0.834], [9.383, 7.042, 0.397], [4.926, 11.056, 7.226], [5.239, 6.026, 9.011], [8.474, 10.757, 6.047], [9.703, 9.438, 1.387], [5.183, 9.446, 9.324], [5.425, 10.866, 4.637], [9.241, 4.327, 3.725], [11.046, 10.548, 5.604], [3.086, 1.811, 3.46], [6.606, 4.008, 4.316], [10.694, 3.959, 1.593], [7.607, 8.8, 4.686], [8.732, 7.4, 2.899], [7.114, 4.192, 9.181], [2.383, 4.799, 4.625], [4.597, 0.72, 10.422], [0.107, 3.502, 3.926], [9.323, 5.029, 10.327], [8.043, 2.74, 11.061], [7.353, 6.288, 5.098], [0.607, 4.757, 8.828], [10.59, 2.232, 11.251], [6.127, 7.261, 3.049], [11.523, 6.333, 10.761], [1.956, 0.908, 10.964], [6.129, 4.723, 6.86], [3.495, 3.03, 9.986], [4.62, 7.502, 0.828], [8.05, 1.957, 3.584], [0.766, 1.949, 1.383], [7.423, 11.183, 2.846], [7.728, 6.453, 7.97], [7.228, 8.451, 0.992], [8.854, 0.349, 10.448], [7.14, 11.101, 8.765], [2.383, 6.006, 10.472], [8.374, 1.632, 8.132], [5.372, 9.649, 2.243], [0.885, 0.466, 4.117], [5.255, 1.619, 5.882], [5.095, 0.513, 2.298], [4.704, 5.854, 4.985], [10.365, 6.097, 7.433], [9.841, 11.087, 8.151], [9.949, 0.157, 3.515], [9.17, 8.32, 6.851], [9.57, 7.544, 9.456], [8.424, 3.153, 5.929], [11.352, 6.002, 3.228], [2.612, 7.275, 3.907], [1.765, 2.424, 5.635], [2.587, 6.797, 6.453], [10.255, 3.434, 7.792], [0.031, 11.176, 0.821], [2.542, 0.012, 1.66], [3.09, 0.098, 5.495], [11.607, 9.829, 3.144], [0.913, 4.025, 11.404], [8.847, 1.017, 1.26], [0.579, 8.6, 0.856], [7.02, 5.109, 0.042]], "Si": [[4.716, 0.159, 5.776], [9.182, 7.095, 7.949], [6.122, 5.205, 5.303], [8.772, 8.098, 1.419], [3.109, 6.251, 5.033], [1.286, 0.537, 0.741], [8.097, 3.371, 4.346], [5.917, 10.142, 8.127], [2.217, 1.192, 4.688], [8.584, 0.66, 2.812], [11.578, 3.069, 0.585], [5.83, 10.95, 3.094], [11.225, 4.713, 7.617], [11.304, 11.13, 4.059], [7.873, 4.325, 10.665], [8.579, 0.186, 8.868], [3.425, 1.717, 10.873], [7.471, 7.381, 3.922], [9.303, 2.404, 7.021], [10.76, 4.535, 3.129], [5.745, 8.116, 1.726], [9.934, 6.497, 10.672], [9.12, 1.621, 11.452], [6.508, 5.444, 8.291], [1.004, 5.248, 10.322], [9.928, 11.296, 6.526], [7.954, 9.221, 6.183], [3.622, 1.17, 2.081], [11.34, 9.704, 1.475], [1.191, 3.841, 5.082]]}}, "structure_relaxed_by_dft": {"cubic_cell_side_angstrom": 11.635, "positions_angstrom": {"Ba": [[6.137, 10.705, 11.357], [5.341, 2.248, 8.259], [1.906, 6.746, 1.574], [4.609, 4.931, 11.448], [0.244, 7.577, 5.079], [3.347, 7.627, 8.718]], "O": [[10.119, 1.234, 6.257], [0.358, 4.645, 6.193], [6.637, 9.091, 7.105], [3.721, 2.202, 0.831], [9.38, 7.018, 0.401], [4.908, 11.051, 7.227], [5.22, 6.036, 9.014], [8.443, 10.75, 6.021], [9.668, 9.42, 1.385], [5.19, 9.422, 9.329], [5.421, 10.841, 4.639], [9.204, 4.321, 3.692], [11.024, 10.525, 5.591], [3.092, 1.817, 3.448], [6.567, 4.01, 4.295], [10.667, 3.956, 1.562], [7.593, 8.777, 4.663], [8.721, 7.362, 2.898], [7.079, 4.193, 9.198], [2.376, 4.809, 4.58], [4.618, 0.711, 10.42], [0.098, 3.496, 3.893], [9.311, 5.016, 10.297], [8.03, 2.74, 11.053], [7.345, 6.269, 5.111], [0.633, 4.764, 8.791], [10.579, 2.21, 11.213], [6.112, 7.215, 3.047], [11.52, 6.303, 10.746], [1.962, 0.902, 10.94], [6.116, 4.709, 6.866], [3.493, 3.02, 9.952], [4.592, 7.465, 0.83], [8.016, 1.948, 3.582], [0.766, 1.94, 1.385], [7.414, 11.143, 2.835], [7.711, 6.443, 7.976], [7.206, 8.411, 0.995], [8.823, 0.345, 10.43], [7.121, 11.091, 8.74], [2.408, 5.986, 10.466], [8.358, 1.648, 8.119], [5.36, 9.606, 2.254], [0.888, 0.464, 4.096], [5.253, 1.63, 5.867], [5.092, 0.496, 2.289], [4.688, 5.859, 5.008], [10.351, 6.101, 7.409], [9.819, 11.072, 8.127], [9.929, 0.161, 3.512], [9.142, 8.316, 6.841], [9.569, 7.537, 9.442], [8.397, 3.174, 5.913], [11.324, 5.997, 3.21], [2.616, 7.301, 3.906], [1.758, 2.435, 5.61], [2.538, 6.772, 6.45], [10.241, 3.444, 7.775], [0.034, 11.14, 0.81], [2.542, 0.0, 1.66], [3.084, 0.096, 5.479], [11.581, 9.8, 3.129], [0.929, 3.992, 11.362], [8.836, 1.014, 1.263], [0.554, 8.55, 0.843], [7.037, 5.113, 0.095]], "Si": [[4.71, 0.167, 5.769], [9.162, 7.089, 7.937], [6.103, 5.195, 5.311], [8.755, 8.066, 1.421], [3.093, 6.258, 5.028], [1.287, 0.527, 0.74], [8.06, 3.371, 4.327], [5.896, 10.127, 8.117], [2.215, 1.194, 4.674], [8.563, 0.655, 2.812], [11.56, 3.054, 0.571], [5.823, 10.911, 3.095], [11.215, 4.719, 7.589], [11.284, 11.105, 4.043], [7.863, 4.326, 10.668], [8.558, 0.196, 8.846], [3.432, 1.708, 10.848], [7.457, 7.347, 3.918], [9.282, 2.422, 7.001], [10.722, 4.532, 3.1], [5.722, 8.076, 1.729], [9.932, 6.479, 10.653], [9.104, 1.615, 11.434], [6.484, 5.44, 8.295], [1.028, 5.229, 10.296], [9.9, 11.284, 6.499], [7.925, 9.211, 6.162], [3.624, 1.162, 2.075], [11.309, 9.669, 1.463], [1.183, 3.848, 5.044]]}}, "run_times": ["melt and quench on the learned potential PET-MAD-S 1.6 (with VASP's single points, to correct its pressure), 6 runs (99 to 102 atoms): 5,795 to 7,757 s each on 4 vCPUs (AMD EPYC).", "r²SCAN+rVV10 relaxation in VASP, 6 runs (99 to 102 atoms): 391 to 1,772 s each on 16 vCPUs (AMD EPYC).", "r²SCAN response to a field in VASP, 4 runs (99 to 102 atoms): 1,266 to 2,093 s each on 16 vCPUs (AMD EPYC, Intel Xeon).", "r²SCAN+rVV10 force constants in VASP, 4 runs (99 to 102 atoms): 465 to 1,018 s each on 16 vCPUs (AMD EPYC, Intel Xeon).", "r²SCAN+rVV10 elastic constants in VASP, 6 runs (99 to 102 atoms): 881 to 1,642 s each on 16 vCPUs (AMD EPYC).", "HSE06 levels in VASP, 4 runs (99 to 102 atoms): 195 to 243 s each on 16 vCPUs (AMD EPYC, Intel Xeon).", "r²SCAN optical spectrum in VASP, 4 runs (99 to 102 atoms): 498 to 1,015 s each on 16 vCPUs (AMD EPYC, Intel Xeon).", "r²SCAN response to a field in VASP (again, by damped steps, as the Born charges had missed their sum rule) (99 atoms): 2,363 s on 16 vCPUs (AMD EPYC)."]}